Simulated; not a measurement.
{"formula": "TiFeNiGa", "space_group": "F-43m", "property": "relaxed structure and formation energy", "method": {"name": "r²SCAN", "program": "dft", "known_error": "On magnetic metals in our tests, it missed measured formation enthalpies by 0.08 eV per atom and volumes by 2% on average. Its competing phases and elements may have used any of our builds. Put on one zero, their energies agreed within 0.13 meV per atom in nine of ten, but about one magnetic run in fifty ended in another state."}, "notes": ["A learned potential took the relaxation's first steps, and DFT finished it. No distortion of lower symmetry was looked for, except any that an order of spins or orbitals brings, so the crystal may be unstable against one.", "The hull is built from a list of measured and predicted phases of these elements, in the same method. Most of those were relaxed by a learned potential and then loosely by DFT, which in a few left the potential's cell as it was.", "In our tests the cohesive energies of 22 transition metals missed by 0.4 eV per atom on average, and a compound carries its elements' errors in proportion.", "The states at the Fermi level are averaged over about 0.1 eV.", "Our list of phases has no other structure of this formula, so none was compared.", "r²SCAN puts the magnetic metals Cr, Fe and Co too low in energy beside many of their compounds, so one that has been made can seem unstable, most of all where that element is among its competing phases. In our tests, the formation energies of CoSb, Co₂P, Zr₂Co, HfCo₂, FeGe, FeSi and Cr₃Si lay about 0.1 to 0.2 eV per atom above measured ones, but those of Pt's alloys with Cr or Fe (CrPt₃, FePt, FePt₃ and Fe₃Pt) lay about as far below.", "r²SCAN can give a metal moments that are too large, or that the real one lacks, and can choose the wrong order."], "structure": {"cell": {"a": 5.849}, "sites": [["Ti", "4a", 0, 0, 0], ["Fe", "4c", 0.25, 0.25, 0.25], ["Ni", "4d", 0.75, 0.75, 0.75], ["Ga", "4b", 0.5, 0.5, 0.5]], "relaxed_in": "r²SCAN", "before_relaxation": {"source": "a calculated one from the Open Quantum Materials Database", "space_group": "F-43m", "cell": {"a": 5.851}, "sites": [["Ti", "4a", 0, 0, 0], ["Fe", "4c", 0.25, 0.25, 0.25], ["Ni", "4d", 0.75, 0.75, 0.75], ["Ga", "4b", 0.5, 0.5, 0.5]]}}, "values": {"formation_energy_eV_per_atom": -0.406, "energy_above_hull_meV_per_atom": 30, "cohesive_energy_eV_per_atom": 4.62, "band_gap_eV": 0.0, "states_at_fermi_level_per_eV_per_atom": 0.43, "unenhanced_sommerfeld_coefficient_mJ_per_K2_per_mol_of_atoms": 1.0, "density_g_per_cm3": 7.71, "volume_Å3_per_atom": 12.5, "magnetic_order": "antiferromagnetic", "kind_of_order_is_decided_in_this_method": true, "net_moment_μB_per_formula_unit": 0.0, "dimensions_of_bonding": 3, "is_polar": false, "nearest_neighbours_Å": {"Fe–Ga": 2.53, "Ti–Fe": 2.53, "Ti–Ni": 2.53}, "neighbours": {"Ti": "4 Fe at 2.53 Å, 4 Ni at 2.53 Å and 6 Ga at 2.92 Å", "Fe": "4 Ti at 2.53 Å, 4 Ga at 2.53 Å and 6 Ni at 2.92 Å", "Ni": "4 Ti at 2.53 Å, 4 Ga at 2.53 Å and 6 Fe at 2.92 Å", "Ga": "4 Fe at 2.53 Å, 4 Ni at 2.53 Å and 6 Ti at 2.92 Å"}, "lowest_mixture_of_other_formulas": [{"formula": "TiNiGa", "space_group": "P-62m", "share_of_atoms": 0.75, "formation_energy_eV_per_atom": -0.58, "structure_is_from": "the Materials Project"}, {"formula": "Fe", "share_of_atoms": 0.25}], "energy_above_that_mixture_meV_per_atom": 30}, "notes_on_the_results": {"notes": ["The formation energy is relative to ω-Ti (lower in r²SCAN than its usual form), ferromagnetic bcc Fe, ferromagnetic fcc Ni and α-Ga."]}, "run_times": {"relaxation_and_ground_state": ["The learned potential PET-OMat, first guess at the structure, which DFT may not use (4 atoms): 11 s on 4 vCPUs (AMD EPYC).", "r²SCAN single point, 4 runs (4 atoms, spin-polarised): from 10 s (6×6×6 k-mesh) to 18 s (1,024 k-points, light settings) on 4 vCPUs (AMD EPYC), summing to 59 s.", "r²SCAN relaxation, 2 runs (4 atoms, 9×9×9 k-mesh, spin-polarised, 5 steps): 14 to 15 s each on 4 vCPUs (AMD EPYC).", "r²SCAN relaxation, 3 runs (spin-polarised): from 12 s (4 atoms, 16×16×16 k-mesh, 4 steps) to 19 s (8 atoms, 392 k-points, 5 steps) on 16 vCPUs, summing to 44 s.", "r²SCAN single point, 8 runs: from 4 s (4 atoms, 1,024 k-points, light settings) to 36 s (8 atoms, 864 k-points, spin-polarised) on 4 vCPUs (AMD EPYC), summing to 2.5 min.", "r²SCAN single point (16 atoms, 256 k-points, spin-polarised, light settings): 8 s on 16 vCPUs (AMD EPYC).", "r²SCAN single point with band energies (8 atoms, 864 k-points, bands at 207 k-points, spin-polarised): 19 s on 16 vCPUs (AMD EPYC).", "Together these used 36 vCPU-minutes."]}}